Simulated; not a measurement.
{"formula": "SnF4", "space_group": "I4_1/a", "property": "lattice thermal conductivity", "of": {"temperature_K": 300}, "method": {"name": "the phonons' Boltzmann equation with three-phonon, four-phonon and isotope scattering, and wave-like tunnelling between branches, on forces from r²SCAN", "program": "The DFT code, phono3py 4.13 and FourPhonon 1.3, with our own scripts for the force constants", "known_error": "In our test of r²SCAN near 300 K on 44 crystals that are bonded in three dimensions, it lay typically 13% above single crystals' measured values and 50% above polycrystals', and one in ten was off by a factor of 2."}, "notes": ["The conductivity is a mean over directions, for the perfect lattice as it is at 0 K, whether or not that survives to this temperature.", "The force constants were fitted to the forces in 128 randomly displaced supercells, with Born charges found by perturbation theory with r²SCAN.", "The strongest bonds set the cubic forces' share, which says little of a loosely held atom.", "The carriers' medians are weighted by the heat that each mode carries, and that of the free path needn't be the product of the other two. These medians follow whichever modes still carry the heat, so more scattering can raise them.", "Branches are counted from the lowest at each wavevector.", "The phonons' mesh has 810 wavevectors, and a listed mode's share of the heat is that of all its equivalent wavevectors together. The modes nearest Γ also stand for the longer waves that the mesh misses, so their shares, and those of the lowest frequencies, depend on the mesh.", "Tunnelling between branches is in the conductivity, and is left out of the shares of the heat and of the medians.", "Wavevectors q are in the reciprocal axes of the conventional cell.", "The values leave out spin–orbit coupling.", "The remaining notes are on the crystal's structure and ground state.", "The gap of a halide in r²SCAN is typically 25 to 35% too narrow, by our tests."], "structure": {"origin_choice": 2, "cell": {"a": 4.906, "c": 9.774}, "sites": [["Sn", "4a", 0, 0.25, 0.125], ["F", "16f", 0.1718, 0.0465, 0.3019]], "relaxed_in": "r²SCAN", "starting_structure": "a calculated one from the Alexandria database"}, "values": {"conductivity_W_per_m_K": 4.2, "conductivity_by_axis_W_per_m_K": {"a": 3.8, "b": 3.8, "c": 5.2}, "isotopically_pure_conductivity_W_per_m_K": 4.3, "conductivity_in_100_nm_grains_W_per_m_K": 3.2, "conductivity_by_axis_within_one_100_nm_grain_W_per_m_K": {"a": 2.7, "b": 2.7, "c": 4.2}, "frequency_below_which_heat_is_carried_in_100_nm_grains_cm-1": {"50%": 61, "90%": 206}, "percent_of_heat_by_the_lowest_three_branches_in_100_nm_grains": 75, "lattice_thermal_diffusivity_mm2_per_s": 1.5, "isochoric_heat_capacity_MJ_per_m3_K": 2.85, "heat_carriers": {"median_free_path_nm": 23, "median_speed_km_per_s": 2.3, "median_lifetime_ps": 8.7, "percent_of_heat_capacity_that_carries_half_the_heat": 1.1}, "frequency_below_which_heat_is_carried_cm-1": {"50%": 49, "90%": 176}, "percent_of_heat_by_frequency_cm-1": {"0 to 50": 51, "50 to 100": 27, "100 to 150": 9, "150 to 200": 6, "200 to 250": 2, "250 to 300": 2, "over 300": 4}, "percent_of_heat_by_branch": {"1": 30, "2": 23, "3": 28, "4": 4, "5": 3, "6": 1, "7 to 30": 10}, "modes_that_carry_the_most_heat": [{"branch": 3, "at": "q = (1/9, 0, 0)", "equivalent_wavevectors": 4, "frequency_cm-1": 32, "speed_km_per_s": 4.1, "lifetime_ps": 42, "percent_of_heat": 6.1}, {"branch": 2, "at": "q = (1/9, 0, 1/5)", "equivalent_wavevectors": 8, "frequency_cm-1": 28, "speed_km_per_s": 2.6, "lifetime_ps": 44, "percent_of_heat": 4.4}, {"branch": 3, "at": "q = (1/9, 0, 1/5)", "equivalent_wavevectors": 8, "frequency_cm-1": 49, "speed_km_per_s": 5.0, "lifetime_ps": 8.7, "percent_of_heat": 3.0}, {"branch": 1, "at": "q = (1/9, 1/9, 1/5)", "equivalent_wavevectors": 8, "frequency_cm-1": 29, "speed_km_per_s": 2.3, "lifetime_ps": 42, "percent_of_heat": 2.7}, {"branch": 1, "at": "q = (1/9, 0, 0)", "equivalent_wavevectors": 4, "frequency_cm-1": 10, "speed_km_per_s": 1.7, "lifetime_ps": 100, "percent_of_heat": 2.5}, {"branch": 1, "at": "q = (1/9, 0, 1/5)", "equivalent_wavevectors": 8, "frequency_cm-1": 20, "speed_km_per_s": 2.2, "lifetime_ps": 33, "percent_of_heat": 2.2}, {"branch": 2, "at": "q = (1/9, 1/9, 0)", "equivalent_wavevectors": 4, "frequency_cm-1": 28, "speed_km_per_s": 2.8, "lifetime_ps": 39, "percent_of_heat": 2.2}, {"branch": 3, "at": "q = (1/9, 1/9, 0)", "equivalent_wavevectors": 4, "frequency_cm-1": 39, "speed_km_per_s": 3.5, "lifetime_ps": 24, "percent_of_heat": 2.2}], "heat_capacity_weighted_anharmonic_linewidth_percent_of_frequency": 3.2, "cubic_forces_at_classical_thermal_displacements_percent_of_harmonic": 15, "four_phonon_percent_of_heat_carrying_phonons_scattering": 6, "tunnelling_percent_of_conductivity": 9}, "ground_state": {"method": "r²SCAN", "program": "dft", "energy_above_hull_meV_per_atom": 21, "magnetic_order": "none"}, "notes_on_the_results": {"notes": ["The conductivity would be 6% higher without four-phonon scattering, and 1% lower in the relaxation-time approximation.", "Our own correction for the longest sound waves, which phono3py's mesh samples poorly, gives 12% of the conductivity.", "The grains' walls are taken to scatter every phonon. The conductivity in grains includes 0.38 W/(m K) of tunnelling, which was calculated again with the walls' scattering added to the modes' widths. The values by axis within one grain include tunnelling.", "Tunnelling isn't calculated again for the mean values without four-phonon scattering and with one isotope of each element, but is held at 0.38 W/(m K).", "By the fitted force constants, the lowest optical mode at Γ is 171 cm⁻¹, with 100% of its kinetic energy on F; and the lowest mode of the waves that double the cell, at q = (1/2, 0, 1/2), is 49 cm⁻¹, moving the atoms mostly perpendicular to c, with 67% of its kinetic energy on Sn and 33% on F. A mode can be low because its atoms are heavy, so these shares needn't show which atom is held most loosely.", "A separate calculation of its harmonic spectrum, by frozen waves, found no imaginary mode at its own wavevectors.", "The remaining notes are on the crystal's structure and ground state.", "The crystal's relaxation began in space group C2/c with 10 atoms in the primitive cell, and ended within 0.03 Å of the higher symmetry of space group I4_1/a.", "The crystal lies 21 meV per atom above another structure of this formula, a measured one (COD 1528582) in space group I4/mmm."]}, "run_times": {"this_property": ["Drawing of randomly displaced supercells: 2 s on 4 vCPUs (AMD EPYC).", "r²SCAN single point, 130 runs: from 9 s (30 atoms, 2×2×2 k-mesh) to 31 s (50 atoms, 2×2×2 k-mesh) on 4 vCPUs (Intel Xeon), summing to 41 min.", "r²SCAN single point, 2 runs (50 atoms, 12 k-points): 6 to 8 s each on 16 vCPUs (Intel Xeon).", "r²SCAN DFPT permittivity and Born charges with their ground state (10 atoms, 75 k-points, 144-point k-mesh for the field's response in a reduced basis, 288-point k-mesh for the sum of the electric susceptibility): 91 s on 16 vCPUs (Intel Xeon).", "phono3py and FourPhonon, phonon Boltzmann transport with three-phonon scattering and randomly sampled four-phonon processes, after a fit of force constants to given forces (10 atoms, 810 three-phonon q-points): 2.6 min on 16 vCPUs (AMD EPYC).", "Together these used 3.9 vCPU-hours."]}}